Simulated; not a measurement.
{"formula": "Zn12Al17", "space_group": "I-43m", "property": "orbital make-up of the electronic states", "method": {"name": "r²SCAN, with Löwdin's projections of the states", "program": "our DFT code", "known_error": "In our tests on 61 crystals, our DFT code and VASP agreed within 0.05 eV on a centre and 1 point on a share nine times in ten, but another choice of orbitals often changes a share by 10 to 60% of itself, and typically moves a centre by 0.1 eV, or by 0.3 for an early metal's d and 0.7 for a metal's p."}, "notes": ["Our DFT code projects the states on free atoms' orbitals, made orthogonal by Löwdin's method, and our own script averages over energy, so counts and shares are approximate.", "A shell's centre is the mean energy of the middle 80% of its filled states, over all its element's atoms, and its marks are the means around their 10% and 90% points. Its count includes its share of the bonds, so a formally empty shell has one too.", "In our tests against measurement (in arXiv:1505.05245 and arXiv:2007.11150), r²SCAN put the d states of Zn and Cd 1.6 to 3.2 eV too high.", "Energies are from the Fermi level, and states are counted down to −17 eV. A shell may have gaps between its marks, so its centre is a mean and needn't be a level. Weight in a distant band can pull a mark far out, and the centre too.", "Densities of states are of both spins, and are converged to about 5%, except beside narrow peaks and in dips. Those at the Fermi level are averaged over about 0.1 eV, so beside a steep edge they take in its tail."], "caution": "Some of these results are doubtful; see the notes after them.", "values": {"filled_shells": {"Zn 3d": {"electrons_per_atom": 9.9, "centre_eV": -8.1, "lower_mark_eV": -8.5, "upper_mark_eV": -7.6}, "Al 3p": {"electrons_per_atom": 2.5, "centre_eV": -4.53, "lower_mark_eV": -9.0, "upper_mark_eV": -0.9}}, "states_at_the_fermi_level_per_eV_per_atom": 0.3, "mean_states_per_eV_per_atom_in_ranges_from_the_fermi_level": {"−1.5 to 0 eV": 0.32, "−0.3 to 0 eV": 0.32, "0 to 0.3 eV": 0.3, "0 to 1.5 eV": 0.35}, "shares_at_the_fermi_level_percent": {"Al 3p": 50, "Zn 3d": 2, "the rest": 48}, "states_at_the_fermi_level_per_eV_per_atom_of_its_element": {"Zn 3d": 0.014, "Al 3p": 0.25}}, "structure": {"cell": {"a": 9.654}, "sites": [["Zn", "24g", 0.0938, 0.0938, 0.2844], ["Al", "2a", 0, 0, 0], ["Al", "8c", 0.3335, 0.3335, 0.3335], ["Al", "24g", 0.1413, 0.1413, 0.5467]], "relaxed_in": "r²SCAN", "starting_structure": "a calculated one from the Alexandria database"}, "ground_state": {"method": "r²SCAN", "program": "our DFT code", "energy_above_hull_meV_per_atom": 61, "magnetic_order": "none"}, "notes_on_the_results": {"notes": ["Within 1.5 eV of the Fermi level the density of states, per eV and atom and averaged over about 0.1 eV, is highest (0.38) at +1.05 eV. Within 1.5 eV of the Fermi level it is lowest (0.25) at −0.35 eV.", "The rest of the states lies in shells that aren't named, such as most elements' outer s, or in no orbital, as between the atoms. At the Fermi level it is so large that the named shells are a poor description. Most metals' empty p shells aren't projected on, so their neighbours' counts and shares take in part of that weight."]}, "run_times": {"this_property": ["Our DFT code, r²SCAN single point with density of states (29 atoms, 5×5×5 k-mesh, 10×10×10 k-mesh for the density of states): 85 s on 16 vCPUs (Intel Xeon)."]}}